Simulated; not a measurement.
{"formula": "CaAuZn11", "space_group": "C2/m", "property": "orbital make-up of the electronic states", "method": {"name": "r²SCAN, with Löwdin's projections of the states", "program": "our DFT code", "known_error": "In our tests on 61 crystals, our DFT code and VASP agreed within 0.05 eV on a centre and 1 point on a share nine times in ten, but another choice of orbitals often changes a share by 10 to 60% of itself, and typically moves a centre by 0.1 eV, or by 0.3 for an early metal's d and 0.7 for a metal's p."}, "notes": ["Our DFT code projects the states on free atoms' orbitals, made orthogonal by Löwdin's method, and our own script averages over energy, so counts and shares are approximate.", "A shell's centre is the mean energy of the middle 80% of its filled states, over all its element's atoms, and its marks are the means around their 10% and 90% points. Its count includes its share of the bonds, so a formally empty shell has one too.", "In our tests against measurement (in arXiv:1505.05245 and arXiv:2007.11150), r²SCAN put the d states of Zn and Cd 1.6 to 3.2 eV too high.", "Energies are from the Fermi level, and states are counted down to −12 eV, or −17 for Zn 3d. A shell may have gaps between its marks, so its centre is a mean and needn't be a level. Weight in a distant band can pull a mark far out, and the centre too.", "Densities of states are of both spins, and are converged to about 5%, except beside narrow peaks and in dips. Those at the Fermi level are averaged over about 0.1 eV, so beside a steep edge they take in its tail.", "The empty d shell of Ca is projected on for the shares, and not for the counts.", "The d shell of Ca is wide enough to take in part of the neighbours' states, so its weight at the Fermi level can be too high.", "These states are calculated without spin–orbit coupling, which would split Au 5d."], "caution": "Some of these results are doubtful; see the notes after them.", "values": {"filled_shells": {"Au 5d": {"electrons_per_atom": 9.8, "centre_eV": -5.49, "lower_mark_eV": -7.5, "upper_mark_eV": -4.2}, "Zn 3d": {"electrons_per_atom": 10.0, "centre_eV": -7.72, "lower_mark_eV": -8.4, "upper_mark_eV": -7.1}}, "states_at_the_fermi_level_per_eV_per_atom": 0.34, "mean_states_per_eV_per_atom_in_ranges_from_the_fermi_level": {"−1.5 to 0 eV": 0.32, "−0.3 to 0 eV": 0.34, "0 to 0.3 eV": 0.29, "0 to 1.5 eV": 0.23}, "shares_at_the_fermi_level_percent": {"Ca 3d": 19, "Zn 3d": 2, "Au 5d": 2, "the rest": 77}, "states_at_the_fermi_level_per_eV_per_atom_of_its_element": {"Ca 3d": 0.81, "Au 5d": 0.087, "Zn 3d": 0.008}}, "structure": {"cell": {"a": 5.179, "b": 12.649, "c": 6.756, "beta": 112.3}, "sites": [["Ca", "2a", 0, 0, 0], ["Au", "2c", 0, 0, 0.5], ["Zn", "2d", 0, 0.5, 0.5], ["Zn", "4e", 0.25, 0.25, 0], ["Zn", "8j", 0.103, 0.3873, 0.2175], ["Zn", "8j", 0.1864, 0.1788, 0.3542]], "relaxed_in": "r²SCAN", "starting_structure": "a calculated one from the Alexandria database"}, "ground_state": {"method": "r²SCAN", "program": "our DFT code", "energy_above_hull_meV_per_atom": 52, "magnetic_order": "none"}, "notes_on_the_results": {"notes": ["Within 1.5 eV of the Fermi level the density of states, per eV and atom and averaged over about 0.1 eV, is highest (0.35) at −0.45 eV. Within 1.5 eV of the Fermi level it is lowest (0.19) at +0.60 eV.", "The rest of the states lies in shells that aren't named, such as most elements' outer s, or in no orbital, as between the atoms. At the Fermi level it is so large that the named shells are a poor description. Most metals' empty p shells aren't projected on, so their neighbours' counts and shares take in part of that weight."]}, "run_times": {"this_property": ["Our DFT code, r²SCAN single point with density of states, 2 runs (13 atoms, 384 k-points, 2,475-point k-mesh for the density of states): 56 to 76 s each on 16 vCPUs (AMD EPYC).", "Of these, the runs added for the analysis of the shells (methods run: r²SCAN) used 15 vCPU-minutes.", "Of these, the runs added for the analysis of the Fermi level (methods run: r²SCAN) used 20 vCPU-minutes.", "A calculation may also rest on runs that weren't added for it."]}}